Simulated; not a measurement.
{"formula": "Ni9O10", "space_group": "P-1", "property": "phonon spectrum", "method": {"name": "harmonic phonons by finite displacements in r²SCAN+U", "program": "The DFT code for the forces and phonopy 4.13 for the interpolation, with our own scripts for the force constants and sums", "known_error": "In our tests of r²SCAN on magnetic insulators, mostly with a U, the highest optical frequency at Γ, without any longitudinal shift, was typically 1% from the measured one and at worst 35% (17 crystals), and the entropy, which lacks the spins' part, up to 22% too low (4)."}, "notes": ["The force constants are from frozen waves at 8 distinct wavevectors, on a superlattice that is at least 10 Å across.", "The LO–TO splitting is from Born charges and ε∞ found by perturbation theory with PBEsol+U, on the crystal as relaxed in PBEsol+U, with a U of 6.2 eV on Ni, so the longitudinal modes and the highest frequency are less sure than the rest.", "The optical frequencies at Γ are without the shift of the longitudinal modes.", "The sums over the modes are given whether or not the crystal survives to each temperature, and leave out anharmonicity, thermal expansion and the spins' part.", "An instability between the calculated wavevectors could be missed, as could a weak one to a uniform strain.", "The Debye temperature is that of a Debye spectrum with the same mean frequency, and can lie far from the usual one, which rests on the sound waves.", "The dispersion's lines are in the reciprocal axes of the conventional cell, and run from Γ up to the wave that doubles the primitive cell. A point with * is interpolated, which is least sure for the lowest branches, and can make a real mode imaginary. At ζ = 0 the longitudinal modes have their shift for that direction.", "Wavevectors q are in the reciprocal axes of the conventional cell.", "The remaining notes are on the crystal's structure and ground state.", "In our tests on oxides of divalent Mn or Ni, the gap in r²SCAN with a U was mostly too narrow, by up to 1.8 eV.", "r²SCAN+U can choose the wrong magnetic order, or give one to a crystal that really has none."], "structure": {"cell": {"a": 5.072, "b": 5.848, "c": 6.625, "alpha": 102.81, "beta": 98.16, "gamma": 106.9}, "sites": [["Ni", "1a", 0, 0, 0], ["Ni", "2i", 0.1989, 0.8934, 0.392], ["Ni", "2i", 0.2031, 0.4035, 0.3935], ["Ni", "2i", 0.39, 0.7949, 0.7991], ["Ni", "2i", 0.4024, 0.3036, 0.8047], ["O", "2i", 0.1105, 0.9421, 0.7017], ["O", "2i", 0.1192, 0.4616, 0.6889], ["O", "2i", 0.3277, 0.8868, 0.1137], ["O", "2i", 0.3316, 0.3349, 0.1085], ["O", "2i", 0.4974, 0.2462, 0.5053]], "relaxed_in": "r²SCAN+U (U = 2.4 eV on Ni)", "starting_structure": "a calculated one from the Materials Project"}, "values": {"has_imaginary_modes": false, "highest_frequency_cm-1": 596, "optical_frequencies_at_gamma_cm-1": [156, 168, 175, 189, 192, 197, 198, 203, 207, 212, 212, 212, 216, 234, 237, 244, 256, 258, 275, 279, 301, 303, 304, 319, 344, 354, 366, 369, 373, 378, 387, 394, 397, 398, 410, 421, 426, 431, 435, 455, 466, 469, 474, 492, 498, 508, 524, 524, 532, 539, 542, 549, 554, 561], "highest_longitudinal_frequency_at_gamma_cm-1": 580, "frequencies_at_zone_boundary_cm-1": {"q = (0, 0, 1/2)": [88, 93, 107, 113, 160, 176, 179, 184, 186, 194, 198, 205, 211, 212, 217, 218, 223, 230, 249, 253, 256, 283, 286, 295, 298, 307, 320, 344, 362, 363, 377, 378, 379, 384, 391, 399, 407, 420, 426, 429, 432, 448, 457, 473, 478, 494, 497, 504, 513, 520, 528, 538, 538, 546, 553, 561, 567], "q = (0, 1/2, 0)": [102, 113, 119, 129, 173, 177, 185, 188, 188, 199, 201, 207, 219, 219, 222, 226, 233, 235, 249, 253, 257, 270, 277, 285, 290, 296, 299, 347, 363, 366, 374, 381, 385, 390, 397, 406, 407, 421, 422, 429, 432, 447, 457, 467, 482, 493, 495, 505, 508, 516, 520, 521, 531, 544, 550, 582, 586], "q = (1/2, 0, 0)": [113, 129, 142, 158, 162, 167, 171, 173, 180, 193, 200, 202, 208, 208, 211, 222, 227, 234, 240, 248, 249, 270, 276, 293, 302, 307, 324, 339, 358, 362, 367, 369, 374, 384, 386, 395, 396, 411, 426, 428, 437, 439, 455, 466, 478, 489, 491, 502, 519, 520, 528, 532, 536, 555, 562, 573, 592], "q = (0, 1/2, 1/2)": [118, 121, 145, 147, 152, 164, 182, 189, 190, 197, 202, 213, 216, 216, 221, 233, 237, 245, 245, 250, 262, 263, 270, 274, 278, 288, 304, 352, 359, 364, 367, 376, 382, 386, 404, 407, 412, 423, 426, 431, 444, 447, 450, 475, 479, 489, 492, 503, 510, 520, 525, 525, 535, 537, 554, 568, 596], "q = (1/2, 1/2, 0)": [120, 135, 139, 144, 162, 167, 173, 179, 192, 195, 199, 206, 213, 216, 220, 223, 232, 235, 242, 249, 259, 272, 276, 290, 293, 300, 303, 355, 357, 366, 367, 384, 386, 394, 397, 400, 408, 420, 422, 428, 439, 447, 461, 473, 480, 484, 497, 511, 516, 523, 525, 526, 533, 534, 549, 556, 570], "q = (1/2, 1/2, 1/2)": [131, 144, 151, 154, 160, 167, 180, 185, 187, 192, 197, 204, 204, 210, 217, 224, 241, 246, 246, 247, 263, 268, 272, 274, 280, 290, 310, 352, 357, 362, 371, 378, 382, 389, 394, 400, 408, 423, 429, 439, 441, 444, 467, 470, 475, 490, 496, 509, 518, 520, 524, 527, 533, 544, 548, 562, 565], "q = (1/2, 0, 1/2)": [132, 137, 140, 158, 167, 168, 170, 174, 193, 195, 196, 202, 206, 211, 214, 222, 224, 227, 229, 242, 263, 264, 277, 287, 295, 298, 324, 341, 351, 358, 363, 373, 382, 385, 392, 392, 404, 404, 422, 431, 435, 440, 459, 471, 478, 487, 487, 503, 517, 518, 531, 540, 545, 555, 558, 579, 579]}, "dispersion_cm-1": {"(ζ, 0, 0)": {"ζ = 0": [0, 0, 0, 156, 168, 175, 189, 192, 197, 198, 203, 207, 212, 212, 213, 216, 234, 238, 244, 256, 258, 277, 279, 301, 305, 312, 320, 344, 358, 366, 371, 373, 378, 390, 394, 398, 404, 414, 422, 426, 431, 440, 455, 466, 469, 492, 492, 508, 519, 524, 530, 534, 542, 544, 554, 561, 579], "ζ = 1/4*": [63, 74, 121, 154, 160, 174, 176, 182, 192, 195, 198, 204, 208, 210, 217, 220, 226, 235, 242, 249, 264, 273, 289, 297, 304, 310, 313, 348, 357, 363, 368, 370, 377, 379, 383, 394, 409, 419, 427, 430, 433, 441, 456, 466, 471, 486, 496, 500, 515, 521, 531, 535, 539, 547, 561, 566, 586], "ζ = 1/2": [113, 129, 142, 158, 162, 167, 171, 173, 180, 193, 200, 202, 208, 208, 211, 222, 227, 234, 240, 248, 249, 270, 276, 293, 302, 307, 324, 339, 358, 362, 367, 369, 374, 384, 386, 395, 396, 411, 426, 428, 437, 439, 455, 466, 478, 489, 491, 502, 519, 520, 528, 532, 536, 555, 562, 573, 592]}, "(0, ζ, 0)": {"ζ = 0": [0, 0, 0, 156, 168, 175, 189, 192, 198, 198, 203, 207, 212, 212, 213, 216, 234, 238, 244, 256, 258, 278, 279, 301, 304, 305, 327, 344, 355, 366, 371, 374, 378, 387, 394, 398, 400, 410, 426, 431, 435, 440, 455, 469, 472, 486, 492, 502, 508, 524, 529, 539, 542, 549, 554, 561, 579], "ζ = 1/4*": [57, 62, 111, 147, 165, 175, 180, 187, 195, 197, 203, 208, 210, 216, 220, 223, 229, 236, 249, 254, 259, 278, 283, 290, 295, 302, 313, 348, 356, 371, 372, 373, 384, 389, 397, 402, 404, 411, 416, 431, 437, 445, 460, 467, 484, 488, 492, 498, 507, 511, 531, 534, 538, 548, 553, 566, 585], "ζ = 1/2": [102, 113, 119, 129, 173, 177, 185, 188, 188, 199, 201, 207, 219, 219, 222, 226, 233, 235, 249, 253, 257, 270, 277, 285, 290, 296, 299, 347, 363, 366, 374, 381, 385, 390, 397, 406, 407, 421, 422, 429, 432, 447, 457, 467, 482, 493, 495, 505, 508, 516, 520, 521, 531, 544, 550, 582, 586]}, "(0, 0, ζ)": {"ζ = 0": [0, 0, 0, 156, 168, 175, 189, 192, 197, 198, 203, 207, 212, 212, 212, 216, 234, 237, 244, 256, 258, 275, 279, 301, 304, 305, 319, 344, 366, 367, 373, 378, 383, 388, 394, 398, 399, 421, 426, 431, 435, 455, 458, 466, 469, 492, 498, 508, 513, 524, 524, 533, 542, 542, 554, 556, 561], "ζ = 1/4*": [50, 51, 90, 137, 149, 174, 184, 189, 195, 199, 202, 207, 213, 215, 219, 226, 229, 233, 238, 245, 263, 279, 286, 291, 306, 306, 317, 346, 363, 364, 371, 380, 383, 387, 390, 398, 405, 420, 426, 431, 434, 449, 460, 469, 474, 492, 497, 507, 513, 519, 530, 533, 540, 546, 552, 560, 563], "ζ = 1/2": [88, 93, 107, 113, 160, 176, 179, 184, 186, 194, 198, 205, 211, 212, 217, 218, 223, 230, 249, 253, 256, 283, 286, 295, 298, 307, 320, 344, 362, 363, 377, 378, 379, 384, 391, 399, 407, 420, 426, 429, 432, 448, 457, 473, 478, 494, 497, 504, 513, 520, 528, 538, 538, 546, 553, 561, 567]}}, "density_of_states": {"bin_width_cm-1": 40, "percent_of_modes": [0, 1, 2, 5, 11, 13, 8, 7, 3, 12, 9, 7, 9, 9, 3]}, "mean_frequency_cm-1": 342, "mean_frequency_by_element_cm-1": {"Ni": 244, "O": 430}, "debye_temperature_of_the_mean_frequency_K": 656, "widest_gap_cm-1": 9, "branch_groups": [{"branches": 27, "range_cm-1": [0, 330], "kinetic_energy_percent": {"Ni": 89, "O": 11}}, {"branches": 30, "range_cm-1": [339, 596], "kinetic_energy_percent": {"O": 90, "Ni": 10}}], "zero_point_energy_meV_per_atom": 63.6, "vibrational_free_energy_meV_per_atom": {"50 K": 64, "100 K": 63, "200 K": 56, "298 K": 41, "600 K": -40, "1000 K": -205}, "vibrational_entropy_J_per_K_mol_atoms": {"50 K": 0.5, "100 K": 3.1, "200 K": 10.7, "298 K": 17.8, "600 K": 33.0, "1000 K": 45.3}, "isochoric_heat_capacity_J_per_K_mol_atoms": {"50 K": 1.5, "100 K": 6.7, "200 K": 15.5, "298 K": 19.6, "600 K": 23.4, "1000 K": 24.4}, "isochoric_specific_heat_at_298_K_J_per_g_K": 0.542, "mean_on_site_force_constant_N_per_m": {"Ni": 239, "O": 184}, "rms_displacement_along_one_axis_at_298_K_Å": {"Ni": 0.06, "O": 0.069}, "rms_displacement_along_one_axis_at_0_K_Å": {"Ni": 0.037, "O": 0.052}, "rms_displacement_by_axis_at_298_K_Å": {"Ni": {"a": 0.06, "b": 0.059, "c": 0.062}, "O": {"a": 0.068, "b": 0.067, "c": 0.071}}}, "ground_state": {"method": "r²SCAN+U", "program": "dft", "energy_above_hull_meV_per_atom": 42, "magnetic_order": "antiferromagnetic"}, "notes_on_the_results": {"notes": ["The zone's boundary is listed only where a wave doubles the cell. The softest mode there has 80% of its kinetic energy on Ni and 20% on O, and moves the atoms mostly along b.", "The forces are those of its calculated antiferromagnetic order at 0 K."]}, "run_times": {"this_property": ["r²SCAN+U single point, 107 runs (spin-polarised): from 8 s (38 atoms, 192 k-points) to 18 s (76 atoms, 96 k-points) on one H100 GPU, summing to 26 min.", "r²SCAN+U single point, 164 runs (spin-polarised): from 96 s (38 atoms, 192 k-points) to 21 min (76 atoms, 96 k-points) on 16 vCPUs, summing to 20 h.", "PBEsol+U single point (38 atoms, 30 k-points, spin-polarised): 87 s on 4 vCPUs (Intel Xeon Platinum 8488C).", "PBEsol+U single point (38 atoms, 30 k-points, spin-polarised): 14 s on 16 vCPUs (Intel Xeon).", "PBEsol+U single point (38 atoms, 128 k-points, spin-polarised): 4 s on one H100 GPU.", "PBEsol+U search for the lowest filling of the orbitals (38 atoms, 9 k-points, spin-polarised, light settings): 29 s on 4 vCPUs (AMD EPYC 9R45).", "PBEsol+U relaxation (38 atoms, 50 k-points, spin-polarised, 6 steps): 74 s on 16 vCPUs (Intel Xeon).", "PBEsol+U single point with band energies, 2 runs (38 atoms, 128 k-points, spin-polarised): 58 s (bands at 59 k-points) and 1.7 min (bands at 205 k-points) on 16 vCPUs (AMD EPYC).", "PBEsol+U single point with band energies (38 atoms, 128 k-points, bands at 30 k-points, spin-polarised): 1.8 min on 4 vCPUs (AMD EPYC 9R45).", "PBEsol+U DFPT permittivity and Born charges with their ground state (38 atoms, 128 k-points, 128-point k-mesh for the field's response in a reduced basis, spin-polarised): 20 min on one H100 GPU.", "phonopy, phonon spectrum and thermal properties from given force constants (19 atoms): 34 s on 4 vCPUs (Intel Xeon).", "phonopy, phonon density of states from given force constants (19 atoms): 17 s on 4 vCPUs (Intel Xeon).", "phonopy, phonon dispersion from given force constants (19 atoms): 2 s on 4 vCPUs (Intel Xeon).", "Together these used 324 vCPU-hours and 46 min of an H100."]}}